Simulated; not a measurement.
{"formula": "K2Be(C2O4)2", "space_group": "Pnma", "property": "lattice thermal conductivity", "of": {"temperature_K": 300}, "method": {"name": "the phonons' Boltzmann equation with three-phonon, four-phonon and isotope scattering, and wave-like tunnelling between branches, on forces from r²SCAN", "program": "The DFT code, and phono3py 4.13, with our own scripts for the force constants, the four-phonon rates and the isotopes' scattering", "known_error": "In our test of r²SCAN near 300 K on 44 crystals that are bonded in three dimensions, it lay typically 13% above single crystals' measured values and 50% above polycrystals', and one in ten was off by a factor of 2. Our first tests had four-phonon rates from the quartic constants alone. With this record's method, on r²SCAN's or r²SCAN+rVV10's forces from the DFT code, 68 crystals' conductivities near 300 K lay a median of 12% above their measured values, and missed them by a factor of 1.3 on average. Most of those have no molecular ion."}, "notes": ["The conductivity is a mean over directions, for the perfect lattice as it is at 0 K, whether or not that survives to this temperature.", "The force constants were fitted to the forces in 36 randomly displaced supercells, with Born charges found by perturbation theory with r²SCAN.", "The strongest bonds set the cubic forces' share, which says little of a loosely held atom.", "The carriers' medians are weighted by the heat that each mode carries, and that of the free path needn't be the product of the other two. These medians follow whichever modes still carry the heat, so more scattering can raise them.", "Branches are counted from the lowest at each wavevector.", "The phonons' mesh has 75 wavevectors, and a listed mode's share of the heat is that of all its equivalent wavevectors together. The modes nearest Γ also stand for the longer waves that the mesh misses, so their shares, and those of the lowest frequencies, depend on the mesh.", "Tunnelling between branches is in the conductivity, and is left out of the shares of the heat and of the medians.", "An element's sites are numbered in the order in which the structure lists them.", "Wavevectors q are in the reciprocal axes of the conventional cell.", "The remaining notes are on the crystal's structure and ground state.", "The gap in r²SCAN is typically 20 to 30% too narrow, by our tests."], "values": {"conductivity_W_per_m_K": 0.97, "conductivity_by_axis_W_per_m_K": {"a": 0.79, "b": 1.0, "c": 1.1}, "isotopically_pure_conductivity_W_per_m_K": 0.97, "conductivity_in_100_nm_grains_W_per_m_K": 0.89, "conductivity_by_axis_within_one_100_nm_grain_W_per_m_K": {"a": 0.71, "b": 0.92, "c": 1.0}, "frequency_below_which_heat_is_carried_in_100_nm_grains_cm-1": {"50%": 49, "90%": 106}, "percent_of_heat_by_the_lowest_three_branches_in_100_nm_grains": 61, "lattice_thermal_diffusivity_mm2_per_s": 0.51, "isochoric_heat_capacity_MJ_per_m3_K": 1.91, "heat_carriers": {"median_free_path_nm": 9.3, "median_speed_km_per_s": 2.2, "median_lifetime_ps": 3.7, "percent_of_heat_capacity_that_carries_half_the_heat": 0.88}, "frequency_below_which_heat_is_carried_cm-1": {"50%": 47, "90%": 99}, "percent_of_heat_by_frequency_cm-1": {"0 to 40": 43, "40 to 60": 28, "60 to 80": 15, "80 to 100": 5, "100 to 120": 4, "120 to 140": 2, "over 140": 4}, "percent_of_heat_by_branch": {"1": 23, "2": 26, "3": 16, "4": 5, "5": 5, "6": 4, "7 to 180": 21}, "modes_that_carry_the_most_heat": [{"branch": 3, "at": "q = (0, 1/5, 0)", "equivalent_wavevectors": 2, "frequency_cm-1": 32, "speed_km_per_s": 4.0, "lifetime_ps": 9.1, "percent_of_heat": 4.4}, {"branch": 3, "at": "q = (0, 0, 1/5)", "equivalent_wavevectors": 2, "frequency_cm-1": 49, "speed_km_per_s": 4.3, "lifetime_ps": 4.0, "percent_of_heat": 3.3}, {"branch": 2, "at": "q = (1/3, 0, 0)", "equivalent_wavevectors": 2, "frequency_cm-1": 21, "speed_km_per_s": 2.3, "lifetime_ps": 16, "percent_of_heat": 3.3}, {"branch": 2, "at": "q = (1/3, 1/5, 1/5)", "equivalent_wavevectors": 8, "frequency_cm-1": 38, "speed_km_per_s": 2.4, "lifetime_ps": 4.3, "percent_of_heat": 3.0}, {"branch": 1, "at": "q = (1/3, 1/5, 0)", "equivalent_wavevectors": 4, "frequency_cm-1": 27, "speed_km_per_s": 2.4, "lifetime_ps": 8.7, "percent_of_heat": 3.0}, {"branch": 1, "at": "q = (1/3, 1/5, 1/5)", "equivalent_wavevectors": 8, "frequency_cm-1": 36, "speed_km_per_s": 2.2, "lifetime_ps": 5.0, "percent_of_heat": 3.0}, {"branch": 2, "at": "q = (0, 0, 1/5)", "equivalent_wavevectors": 2, "frequency_cm-1": 27, "speed_km_per_s": 2.6, "lifetime_ps": 9.6, "percent_of_heat": 2.9}, {"branch": 3, "at": "q = (0, 1/5, 1/5)", "equivalent_wavevectors": 4, "frequency_cm-1": 54, "speed_km_per_s": 3.3, "lifetime_ps": 3.7, "percent_of_heat": 2.8}], "heat_capacity_weighted_anharmonic_linewidth_percent_of_frequency": 3.6, "cubic_forces_at_classical_thermal_displacements_percent_of_harmonic": 14, "four_phonon_percent_of_heat_carrying_phonons_scattering": 9, "tunnelling_percent_of_conductivity": 28}, "structure": {"cell": {"a": 13.329, "b": 8.903, "c": 6.63}, "sites": [["K", "8d", 0.1044, 0.0019, 0.1887], ["Be", "4c", 0.2443, 0.25, 0.9221], ["C", "4c", 0.0907, 0.25, 0.7373], ["C", "4c", 0.1801, 0.25, 0.5863], ["C", "8d", 0.1436, 0.6627, 0.6775], ["O", "4c", 0.0032, 0.25, 0.6817], ["O", "4c", 0.1224, 0.25, 0.9217], ["O", "4c", 0.1681, 0.25, 0.4034], ["O", "4c", 0.2649, 0.25, 0.6807], ["O", "8d", 0.092, 0.5878, 0.7918], ["O", "8d", 0.2037, 0.6106, 0.5407]], "relaxed_in": "r²SCAN", "starting_structure": "a measured one from the Crystallography Open Database"}, "ground_state": {"method": "r²SCAN", "program": "dft", "energy_above_hull_meV_per_atom": 51, "magnetic_order": "none"}, "notes_on_the_results": {"notes": ["The isotopes' scattering is by Tamura's formula, with each atom's density of modes from our own sum over 5,555 wavevectors, in place of phono3py's widths.", "The four-phonon rates are our own sum of the golden rule. Beside the quartic constants, their amplitude has the cubic ones in second order, which cancel much of the quartic term where stiff bonds swing.", "Resonances, which the three-phonon rates already count, are subtracted from the four-phonon ones, and a rate that then falls below zero is set to zero.", "The mean conductivity may not be converged, since in the relaxation-time approximation it changes by 10% between a coarser mesh of phonons and this one.", "The values by direction may not be converged either, since the mesh of phonons has only 75 wavevectors.", "The value along c is rough, since in the relaxation-time approximation it changes by 22% between a coarser mesh of phonons and this one.", "The conductivity would be 8% higher without four-phonon scattering, and unchanged in the relaxation-time approximation.", "Our own correction for the longest sound waves, which phono3py's mesh samples poorly, gives 14% of the conductivity.", "The grains' walls are taken to scatter every phonon. The conductivity in grains includes 0.28 W/(m K) of tunnelling, which was calculated again with the walls' scattering added to the modes' widths. The values by axis within one grain include tunnelling.", "Tunnelling isn't calculated again for the mean values without four-phonon scattering and with one isotope of each element, but is held at 0.28 W/(m K).", "By the fitted force constants, the lowest optical mode at Γ is 46 cm⁻¹, moving the atoms mostly along b, with 47% of its kinetic energy on O (13% on O6 and 12% on O5), 36% on K and 13% on C; and the lowest mode of the waves that double the cell, at q = (1/2, 0, 0), is 26 cm⁻¹, moving the atoms mostly along b, with 51% of its kinetic energy on O (16% on O5 and 12% on O6), 29% on K and 17% on C. Under 40 cm⁻¹ the fit can be off by tens of cm⁻¹, and can hide a weak instability. A mode can be low because its atoms are heavy, so these shares needn't show which atom is held most loosely.", "A separate calculation of its harmonic spectrum, by frozen waves, found no imaginary mode at its own wavevectors."]}, "run_times": {"this_property": ["Drawing of randomly displaced supercells: 5 s on 4 vCPUs (AMD EPYC).", "r²SCAN single point, 40 runs: from 13 s (240 atoms, 1 k-point) to 77 s (300 atoms, 4 k-points) on 16 vCPUs, summing to 21 min.", "r²SCAN DFPT permittivity and Born charges with their ground state (60 atoms, 12 k-points, further k-points of its own for the field's response): 45 s on 16 vCPUs (AMD EPYC).", "phono3py and our own script, phonon Boltzmann transport with three-phonon scattering and randomly sampled four-phonon processes, after a fit of force constants to given forces (60 atoms, 75 three-phonon q-points): 40 min on 16 vCPUs (Intel Xeon).", "Together these used 16 vCPU-hours."]}}